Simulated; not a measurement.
{"formula": "Ca2ZnSn", "space_group": "Fm-3m", "property": "orbital make-up of the electronic states", "method": {"name": "r²SCAN, with Löwdin's projections of the states", "program": "our DFT code", "known_error": "In our tests on 61 crystals, our DFT code and VASP agreed within 0.05 eV on a centre and 1 point on a share nine times in ten, but another choice of orbitals often changes a share by 10 to 60% of itself, and typically moves a centre by 0.1 eV, or by 0.3 for an early metal's d and 0.7 for a metal's p."}, "notes": ["Our DFT code projects the states on free atoms' orbitals, made orthogonal by Löwdin's method, and our own script averages over energy, so counts and shares are approximate.", "A shell's centre is the mean energy of the middle 80% of its filled states, over all its element's atoms, and its marks are the means around their 10% and 90% points. Its count includes its share of the bonds, so a formally empty shell has one too.", "In our tests against measurement (in arXiv:1505.05245 and arXiv:2007.11150), r²SCAN put the d states of Zn and Cd 1.6 to 3.2 eV too high.", "Energies are from the Fermi level, and states are counted down to −17 eV. A shell may have gaps between its marks, so its centre is a mean and needn't be a level. Weight in a distant band can pull a mark far out, and the centre too.", "Densities of states are of both spins, and are converged to about 5%, except beside narrow peaks and in dips. Those at the Fermi level are averaged over about 0.1 eV, so beside a steep edge they take in its tail.", "The rest of the states lies in shells that aren't named, such as most elements' outer s, or in no orbital, as between the atoms. Most metals' empty p shells aren't projected on, so their neighbours' counts and shares take in part of that weight.", "The empty d shell of Ca is projected on for the shares, and not for the counts.", "The d shell of Ca is wide enough to take in part of the neighbours' states, so its weight at the Fermi level can be too high.", "These states are calculated without spin–orbit coupling, which would split Sn 5p."], "caution": "The crystal's structure or ground state is in some doubt; see the notes after the results.", "structure": {"cell": {"a": 7.517}, "sites": [["Ca", "8c", 0.25, 0.25, 0.25], ["Zn", "4a", 0, 0, 0], ["Sn", "4b", 0.5, 0.5, 0.5]], "relaxed_in": "r²SCAN", "starting_structure": "a calculated one from the Materials Project"}, "values": {"filled_shells": {"Zn 3d": {"electrons_per_atom": 10.0, "centre_eV": -7.62, "lower_mark_eV": -7.7, "upper_mark_eV": -7.5}, "Sn 5s": {"electrons_per_atom": 1.7, "centre_eV": -7.43, "lower_mark_eV": -8.1, "upper_mark_eV": -5.1}, "Sn 5p": {"electrons_per_atom": 4.3, "centre_eV": -1.95, "lower_mark_eV": -4.0, "upper_mark_eV": -1.0}}, "states_at_the_fermi_level_per_eV_per_atom": 0.18, "mean_states_per_eV_per_atom_in_ranges_from_the_fermi_level": {"−1.5 to 0 eV": 0.35, "−0.3 to 0 eV": 0.1, "0 to 0.3 eV": 0.37, "0 to 1.5 eV": 0.57}, "shares_at_the_fermi_level_percent": {"Ca 3d": 58, "Sn 5p": 8, "Sn 5s": 1, "the rest": 33}, "states_at_the_fermi_level_per_eV_per_atom_of_its_element": {"Ca 3d": 0.21, "Zn 3d": 0.001, "Sn 5s": 0.004, "Sn 5p": 0.06}}, "ground_state": {"method": "r²SCAN", "program": "our DFT code", "energy_above_hull_meV_per_atom": 65, "magnetic_order": "none"}, "notes_on_the_results": {"notes": ["Within 1.5 eV of the Fermi level the density of states, per eV and atom and averaged over about 0.1 eV, is highest (0.93) at the upper end of that range. Within 1.5 eV of the Fermi level it is lowest (0.092) at −0.10 eV.", "The remaining notes are on the crystal's structure and ground state.", "The ground state's bands, in r²SCAN, touch or overlap only slightly, and that functional can close a real gap."]}, "run_times": {"this_property": ["Our DFT code, r²SCAN single point with density of states, 2 runs (4 atoms, 8×8×8 k-mesh, 15×15×15 k-mesh for the density of states): 10 s each on 4 vCPUs (AMD EPYC).", "Of these, the runs added for the analysis of the shells (methods run: r²SCAN) used 40 vCPU-seconds.", "Of these, the runs added for the analysis of the Fermi level (methods run: r²SCAN) used 40 vCPU-seconds.", "A calculation may also rest on runs that weren't added for it."]}}